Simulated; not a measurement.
{"formula": "ZrPdGe", "space_group": "Pnma", "property": "Seebeck coefficient against doping and temperature", "of": {"carriers": "holes"}, "method": {"name": "Boltzmann equation at a constant relaxation time, on HSE06's bands with spin–orbit coupling, as our own script fitted them to its levels and r²SCAN's", "program": "The DFT code and BoltzTraP2 26.3.1", "known_error": "In our tests on five undoped semimetals at 300 K, it had the wrong sign in two, and missed the measured coefficients by 8 to 79 μV/K, while it gave another, Fe₂VAl, a false gap of about 1 eV. In later tests with the DFT code on ScAs and WSi₂, whose bands overlap by over 1 eV, it had the right signs, and missed their small coefficients by up to 7 μV/K. Our only test on a doped crystal whose bands overlap by over 0.1 eV in r²SCAN was Cu₃SbSe₄, which is really a semiconductor, and there it missed measured coefficients by up to 370 μV/K."}, "notes": ["BoltzTraP2 interpolated the bands from 703 k-points that symmetry leaves distinct, and misses further points near the edges by about 5 meV.", "Each mass is that of one parabolic band with as many holes and the same conductivity or Seebeck coefficient. Those are of the holes alone, and count the undoped crystal's own among them.", "The values without an axis are for grains of all orientations side by side.", "While one sign of carrier conducts, the coefficient depends on how the relaxation time changes with energy, and not on its length. The second set of values has scattering in proportion to the density of states, which in doped crystals missed measurements by more, nearly always falling short, and sometimes had the wrong sign. Among undoped semimetals it had the measured sign in CoSi, NbP, NbAs, TaAs and ScAs, but on r²SCAN's bands not in Fe₂VAl.", "Doping only moves the Fermi level in the static crystal's bands, which is crude at 10²¹ per cm³. Phonon drag and polarons are left out, and whether the crystal can be so doped or so heated isn't calculated."], "caution": "Some of these results are doubtful; see the notes after them.", "values": {"net_doping_per_cm3": [1e+18, 1e+19, 1e+20, 1e+21], "seebeck_coefficient_microvolt_per_K": {"300 K": [-16, -14, 4, 40], "600 K": [-18, -16, 3, 67], "900 K": [-18, -17, -3, 73]}, "seebeck_coefficient_with_scattering_by_density_of_states_microvolt_per_K": {"300 K": [-19, -19, -17, -30], "600 K": [-31, -31, -33, -38], "900 K": [-32, -32, -36, -44]}, "seebeck_coefficient_by_axis_microvolt_per_K": {"a": {"300 K": [20, 20, 20, 44], "600 K": [33, 34, 44, 68], "900 K": [32, 33, 46, 79]}, "b": {"300 K": [-29, -28, -14, 39], "600 K": [-38, -36, -22, 67], "900 K": [-35, -34, -23, 70]}, "c": {"300 K": [-33, -29, 19, 37], "600 K": [-31, -28, 3, 65], "900 K": [-33, -31, -14, 68]}}, "conductivity_over_relaxation_time_1e18_per_ohm_m_s": {"300 K": [19, 19, 18, 41], "600 K": [23, 23, 22, 39], "900 K": [28, 28, 28, 38]}, "conductivity_over_relaxation_time_by_axis_1e18_per_ohm_m_s": {"a": {"300 K": [16, 17, 18, 42], "600 K": [18, 18, 19, 39], "900 K": [21, 21, 22, 36]}, "b": {"300 K": [28, 28, 25, 42], "600 K": [33, 33, 31, 43], "900 K": [40, 40, 38, 45]}, "c": {"300 K": [12, 12, 12, 39], "600 K": [18, 18, 17, 34], "900 K": [24, 24, 23, 32]}}, "undoped_seebeck_coefficient_microvolt_per_K": {"300 K": -16, "600 K": -18, "900 K": -18}, "undoped_seebeck_coefficient_with_scattering_by_density_of_states_microvolt_per_K": {"300 K": -19, "600 K": -31, "900 K": -32}, "undoped_seebeck_coefficient_by_axis_microvolt_per_K": {"a": {"300 K": 20, "600 K": 32, "900 K": 32}, "b": {"300 K": -29, "600 K": -38, "900 K": -35}, "c": {"300 K": -34, "600 K": -31, "900 K": -33}}, "undoped_conductivity_over_relaxation_time_1e18_per_ohm_m_s": {"300 K": 19, "600 K": 23, "900 K": 28}, "undoped_conductivity_over_relaxation_time_by_axis_1e18_per_ohm_m_s": {"a": {"300 K": 16, "600 K": 18, "900 K": 21}, "b": {"300 K": 28, "600 K": 33, "900 K": 40}, "c": {"300 K": 12, "600 K": 18, "900 K": 24}}, "undoped_carriers_of_each_sign_per_cm3": {"300 K": 8.9e+19, "600 K": 1.3e+20, "900 K": 2.2e+20}, "fermi_level_below_the_valence_band_top_eV": {"300 K": [0.19, 0.2, 0.23, 0.4], "600 K": [0.19, 0.19, 0.22, 0.38], "900 K": [0.17, 0.18, 0.2, 0.35]}, "conductivity_mass_in_electron_masses": {"300 K": [0.3, 0.3, 0.33, 0.69], "600 K": [0.38, 0.38, 0.42, 0.75], "900 K": [0.54, 0.54, 0.57, 0.85]}, "seebeck_mass_in_electron_masses": {"300 K": [0.51, 0.53, 0.62, 1.4], "600 K": [0.66, 0.67, 0.75, 1.3], "900 K": [0.89, 0.9, 0.95, 1.3]}, "highest_power_factor_over_relaxation_time_1e10_W_per_m_K2_s": {"300 K": 6.7, "600 K": 17, "900 K": 20}, "doping_at_that_power_factor_per_cm3": {"300 K": 1e+21, "600 K": 1e+21, "900 K": 1e+21}, "seebeck_coefficient_at_that_power_factor_microvolt_per_K": {"300 K": 41, "600 K": 67, "900 K": 73}, "overlap_of_these_bands_eV": 0.3}, "structure": {"cell": {"a": 6.707, "b": 3.963, "c": 7.736}, "sites": [["Zr", "4c", 0.0299, 0.25, 0.1849], ["Pd", "4c", 0.1412, 0.25, 0.5614], ["Ge", "4c", 0.2521, 0.25, 0.8773]], "relaxed_in": "r²SCAN", "starting_structure": "a calculated one from the Materials Project"}, "ground_state": {"method": "r²SCAN", "program": "dft", "energy_above_hull_meV_per_atom": 0, "magnetic_order": "none"}, "notes_on_the_results": {"notes": ["The bands are r²SCAN's, corrected by a fit to HSE06's own levels at 54 k-points. Near the edges the fit misses a point that is left out of it by about 11 meV, on average.", "The bands have an overlap of 0.30 eV, against an overlap of 0.23 eV in r²SCAN with spin–orbit coupling. A narrow gap or an overlap can change much with the method, and these results with it.", "Within 0.3 eV of their top, the valence bands have maxima at a point near k = (0.4, 0, 0) (2 valleys) and at a point near k = (0, 0, 0.4) (2 valleys, 0.20 eV lower). Here k is in the reciprocal axes of the conventional cell. Valleys with a barrier of under 15 meV between them count as one.", "If the real crystal has a gap, even HSE06 may leave it too narrow or closed, since the structure was relaxed without one, which can move the bonds that set it.", "The undoped crystal's own electrons and holes change the coefficient by 10 μV/K or more up to 10²⁰ per cm³ at 300 K, up to 10²⁰ at 600 K and up to 10²¹ at 900 K, and the second set's often at heavier doping and lower temperature too. Those values, of which some even have their sign reversed, hang on the overlap, and on giving electrons and holes the same relaxation time.", "The undoped values hang on the overlap, and the coefficient above all on the assumption that electrons and holes have the same relaxation time.", "The highest power factor is sought among the dopings of 10¹⁷ to 10²¹ per cm³ that give the coefficient the carriers' own sign, and leave the Fermi level within 0.5 eV of the overlap. At 600 and 900 K it is still rising at one of those limits. At 300, 600 and 900 K its coefficient is under 100 μV/K in size, so the carriers' own conduction of heat would leave a poor thermoelectric."]}, "run_times": {"this_property": ["r²SCAN+SOC single point with band energies, 13 runs (12 atoms, 270 k-points): from 29 s (bands at 12 k-points) to 64 s (bands at 55 k-points) on 16 vCPUs (AMD EPYC), summing to 10 min.", "Gaussian-process model of a hybrid's correction to the bands, 4 runs: 2 to 3 s each on 4 vCPUs, summing to 10 s.", "HSE06+SOC single point with band energies, 7 runs (12 atoms, 45 k-points, bands at 6 k-points, light settings): 4.7 to 11 min each on 32 vCPUs (AMD EPYC), summing to 47 min.", "BoltzTraP2, band interpolation and Boltzmann transport (12 atoms, 11 bands, 703 irreducible k-points): 24 s on 4 vCPUs (Intel Xeon).", "BoltzTraP2, band interpolation and search for valleys (12 atoms, 11 bands, 703 irreducible k-points): 20 s on 4 vCPUs (Intel Xeon).", "Together these used 28 vCPU-hours."]}}